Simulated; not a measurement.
{"material": "amorphous Hf₅₀La₂₉Zr₂₁ oxynitride with 17% N", "family": "amorphous high-κ oxides", "design": {"base": "Hf", "second": "Zr", "second_percent": 21, "third": "La", "third_percent": 29, "fourth": null, "fourth_percent": 0, "nitrogen": 17}, "nominal_atomic_percent": {"Hf": 18.45, "La": 10.7, "N": 10.73, "O": 52.37, "Zr": 7.75}, "method": "One cell of this glass, which learned potentials quenched from the melt and DFT then relaxed. One cell's values scatter about the glass's. Springs kept the hot anions from pairing. So fast a quench leaves more disorder than a real glass has, and the composition may really crystallise or unmix. VASP then calculated the cells in r²SCAN+rVV10 at one k-point, without spin. A cell counts as relaxed if no force is over 0.15 eV/Å. A learned potential proposes how the ions follow a strain or a field, and directions in which it slides are pinned. That can leave one cell's modulus a fifth too high. The moduli are Voigt's averages, an upper bound. Neighbours are counted within 1.32 times the cation's usual distance to its three nearest anions, and their means are over the cations. The mean bond length averages each kind of bond's median. The formation energy is from the elements' crystals and molecules, whose runs had their own cutoff and k-meshes, with no correction. The electrons' responses are plain r²SCAN's. The spectrum is of independent electrons on a finer mesh, with the empty bands raised by HSE06's shift. Tauc's line is fitted where α is 30,000 to 200,000 per cm, and no gap is given where it ends well below the cells' lowest transitions. The index is at 633 nm, from ε∞ in a finite field, with that spectrum's dispersion.", "check_against_measurements": {"summary": "Against measurements on dense films and bulk glasses of oxides and oxynitrides, this method's mean error, and its root-mean-square error in a change, were: density 1% low and 5% (45 cases); Young's modulus 18% low and 21% (29 cases); index 1% high and 3% (34 cases); dielectric constant κ 3% low and 37% (76 cases); Tauc gap 13% low and 23% (31 cases, and 1 with no value). Over amorphous materials of all sorts, they were 1% high and 2% for 50 bond lengths, and 1% high and 13% for 53 coordination numbers. No formation energy or thermal conductivity was compared.", "properties": {"density": {"bar": "met", "least_change_taken_as_resolved": "12%"}, "Young's modulus": {"bar": "missed, with an error in a change of 21% (23% among films), against a bar of 11% and 64% for predicting no change", "least_change_taken_as_resolved": "26%"}, "refractive index": {"bar": "missed, with an error in a change of 4.1% among films, against a bar of 3.5% and 19% for predicting no change", "least_change_taken_as_resolved": "7%"}, "dielectric constant κ": {"bar": "missed, with an error in a change of 37% (45% among films), against a bar of 15% and 90% for predicting no change", "least_change_taken_as_resolved": "57%"}, "Tauc gap": {"bar": "missed, with an error in a change of 23%, against a bar of 9% and 39% for predicting no change", "least_change_taken_as_resolved": "26%"}, "mean bond length": {"bar": "missed, with an error in a change of 2.7% among films, against a bar of 2% and 22% for predicting no change", "least_change_taken_as_resolved": "4%"}, "mean coordination number": {"bar": "missed, with an error in a change of 13% (15% among films), against a bar of 10% and 69% for predicting no change", "least_change_taken_as_resolved": "17%"}}}, "atoms_in_the_cell": {"Hf": 19, "La": 11, "N": 11, "O": 54, "Zr": 8}, "density_g_per_cm3": 7.818, "youngs_modulus_gpa": 129.421, "mean_coordination": 6.395, "mean_bond_length_angstrom": 2.268, "formation_energy_ev_per_atom": -3.351, "static_dielectric_constant": 23.668, "refractive_index": 2.235, "tauc_gap_ev": 4.036, "bulk_modulus_gpa": 126.643, "shear_modulus_gpa": 48.666, "electronic_dielectric_constant": 4.779, "hse06_gap_between_levels_at_gamma_ev": 3.546, "failures": [], "structure_from_the_learned_potential": {"cubic_cell_side_angstrom": 11.242, "positions_angstrom": {"Hf": [[0.285, 11.178, 7.271], [5.343, 3.248, 10.207], [9.637, 2.174, 8.789], [11.145, 7.698, 3.701], [9.708, 5.413, 9.462], [0.279, 6.426, 1.01], [6.27, 6.426, 1.106], [3.199, 8.72, 1.923], [5.791, 6.887, 4.762], [7.597, 0.547, 5.839], [1.323, 3.805, 10.098], [8.546, 3.671, 0.306], [3.894, 4.739, 1.529], [3.601, 4.454, 7.775], [5.733, 9.256, 6.843], [8.814, 7.944, 0.245], [2.891, 1.197, 0.912], [7.964, 10.656, 8.921], [1.271, 10.947, 3.376]], "La": [[2.339, 7.966, 6.853], [2.861, 2.555, 4.803], [8.407, 9.483, 3.341], [6.691, 2.569, 2.987], [4.047, 0.716, 8.088], [0.452, 3.36, 2.291], [8.727, 5.546, 3.49], [8.86, 7.624, 6.817], [10.396, 0.097, 0.599], [0.112, 4.692, 6.528], [7.392, 4.019, 6.701]], "N": [[5.602, 4.459, 8.371], [6.31, 7.266, 6.745], [2.858, 4.243, 3.144], [8.22, 2.352, 5.039], [4.912, 5.735, 10.798], [11.005, 3.778, 8.789], [0.372, 5.674, 2.942], [11.206, 9.214, 7.172], [2.001, 10.508, 1.241], [8.074, 5.8, 0.267], [9.968, 7.45, 1.904]], "O": [[5.936, 9.016, 4.702], [9.66, 2.041, 10.866], [0.184, 9.759, 10.561], [6.796, 2.854, 0.395], [8.998, 3.499, 2.25], [9.303, 7.677, 4.59], [4.719, 1.515, 3.623], [6.694, 8.231, 0.132], [10.826, 4.613, 0.088], [1.76, 11.171, 8.628], [6.983, 7.144, 2.972], [2.503, 4.789, 6.014], [3.226, 3.159, 9.364], [8.901, 8.885, 9.464], [2.036, 5.365, 8.93], [4.123, 2.853, 0.675], [8.842, 9.779, 1.135], [0.79, 6.794, 5.395], [7.713, 9.913, 6.971], [3.795, 9.635, 7.078], [0.333, 3.19, 4.626], [3.929, 2.683, 6.82], [4.03, 6.736, 8.336], [9.179, 5.236, 5.915], [5.009, 9.992, 1.852], [8.035, 6.163, 8.544], [1.832, 8.193, 9.181], [5.942, 9.801, 8.893], [10.607, 1.832, 6.919], [1.068, 0.395, 5.344], [7.94, 1.288, 7.771], [1.811, 7.714, 0.544], [5.657, 1.661, 9.256], [7.269, 11.086, 10.727], [10.006, 0.121, 8.883], [5.575, 0.069, 5.989], [7.055, 0.17, 3.668], [6.564, 4.99, 4.765], [9.357, 11.049, 5.219], [1.345, 2.101, 0.102], [3.828, 0.06, 10.633], [10.778, 1.061, 2.894], [2.121, 1.511, 2.745], [3.131, 10.115, 3.726], [3.854, 6.944, 5.027], [4.163, 6.853, 2.011], [1.923, 7.891, 3.251], [10.999, 9.67, 3.314], [3.901, 8.668, 10.922], [2.157, 5.132, 0.312], [10.431, 7.052, 10.537], [5.827, 4.691, 2.119], [10.648, 6.559, 8.069], [8.406, 3.731, 9.361]], "Zr": [[10.981, 8.508, 9.04], [2.2, 9.878, 10.426], [5.634, 10.013, 11.045], [10.187, 1.655, 4.829], [5.074, 10.787, 3.894], [2.306, 5.944, 4.118], [3.058, 6.708, 10.277], [5.996, 6.326, 8.894]]}}, "structure_relaxed_by_dft": {"cubic_cell_side_angstrom": 11.23, "positions_angstrom": {"Hf": [[0.251, 11.157, 7.239], [5.37, 3.232, 10.195], [9.623, 2.158, 8.795], [11.129, 7.709, 3.695], [9.677, 5.409, 9.462], [0.28, 6.424, 0.997], [6.281, 6.412, 1.09], [3.198, 8.711, 1.928], [5.792, 6.889, 4.752], [7.59, 0.551, 5.83], [1.321, 3.797, 10.091], [8.56, 3.651, 0.315], [3.894, 4.725, 1.517], [3.596, 4.44, 7.773], [5.723, 9.253, 6.835], [8.81, 7.965, 0.228], [2.926, 1.189, 0.936], [7.943, 10.642, 8.9], [1.269, 10.939, 3.376]], "La": [[2.344, 7.944, 6.849], [2.842, 2.538, 4.802], [8.388, 9.461, 3.324], [6.667, 2.588, 2.999], [4.011, 0.714, 8.081], [0.464, 3.352, 2.269], [8.729, 5.537, 3.503], [8.874, 7.626, 6.812], [10.409, 0.088, 0.619], [0.135, 4.689, 6.543], [7.395, 4.035, 6.704]], "N": [[5.6, 4.448, 8.358], [6.29, 7.252, 6.745], [2.839, 4.232, 3.125], [8.189, 2.362, 5.036], [4.9, 5.71, 10.791], [10.971, 3.779, 8.794], [0.374, 5.688, 2.93], [11.188, 9.182, 7.137], [1.985, 10.49, 1.255], [8.071, 5.782, 0.218], [9.943, 7.463, 1.903]], "O": [[5.944, 9.002, 4.694], [9.685, 2.037, 10.868], [0.171, 9.735, 10.557], [6.807, 2.835, 0.42], [9.015, 3.496, 2.26], [9.286, 7.685, 4.59], [4.696, 1.51, 3.591], [6.686, 8.216, 0.128], [10.811, 4.609, 0.096], [1.724, 11.144, 8.61], [6.973, 7.151, 2.951], [2.52, 4.799, 6.003], [3.232, 3.147, 9.354], [8.882, 8.859, 9.424], [2.019, 5.341, 8.905], [4.146, 2.84, 0.673], [8.816, 9.789, 1.124], [0.789, 6.784, 5.377], [7.705, 9.894, 6.953], [3.78, 9.628, 7.063], [0.338, 3.21, 4.628], [3.926, 2.675, 6.808], [4.014, 6.714, 8.329], [9.203, 5.24, 5.885], [5.004, 9.999, 1.849], [8.021, 6.103, 8.485], [1.826, 8.17, 9.175], [5.93, 9.775, 8.878], [10.596, 1.868, 6.917], [1.09, 0.421, 5.342], [7.93, 1.279, 7.773], [1.813, 7.724, 0.548], [5.645, 1.628, 9.259], [7.26, 11.075, 10.705], [9.992, 0.105, 8.867], [5.557, 0.069, 5.989], [7.056, 0.167, 3.692], [6.559, 4.987, 4.75], [9.391, 11.078, 5.284], [1.383, 2.11, 0.117], [3.815, 0.05, 10.618], [10.765, 1.065, 2.895], [2.106, 1.505, 2.741], [3.128, 10.103, 3.738], [3.856, 6.948, 5.012], [4.131, 6.826, 2.022], [1.908, 7.916, 3.253], [10.961, 9.677, 3.323], [3.897, 8.649, 10.919], [2.139, 5.135, 0.312], [10.425, 7.047, 10.532], [5.826, 4.689, 2.115], [10.632, 6.553, 8.077], [8.382, 3.699, 9.363]], "Zr": [[10.977, 8.492, 9.016], [2.189, 9.858, 10.427], [5.623, 10.003, 11.02], [10.173, 1.69, 4.818], [5.065, 10.774, 3.892], [2.307, 5.942, 4.097], [3.056, 6.702, 10.269], [5.989, 6.329, 8.864]]}}, "run_times": ["melt and quench on the learned potential PET-MAD-S 1.6 (with VASP's single points, to correct its pressure), 6 runs (100 to 103 atoms): 5,540 to 7,752 s each on 4 vCPUs (AMD EPYC, Intel Xeon).", "r²SCAN+rVV10 relaxation in VASP, 6 runs (100 to 103 atoms): 738 to 4,973 s each on 16 vCPUs (AMD EPYC).", "r²SCAN response to a field in VASP, 4 runs (103 atoms): 1,870 to 3,508 s each on 16 vCPUs (AMD EPYC, Intel Xeon).", "r²SCAN+rVV10 force constants in VASP, 4 runs (103 atoms): 678 to 2,569 s each on 16 vCPUs (AMD EPYC, Intel Xeon).", "r²SCAN+rVV10 elastic constants in VASP, 6 runs (100 to 103 atoms): 1,024 to 3,090 s each on 16 vCPUs (AMD EPYC, Intel Xeon).", "HSE06 levels in VASP, 4 runs (103 atoms): 283 to 346 s each on 16 vCPUs (AMD EPYC, Intel Xeon).", "r²SCAN optical spectrum in VASP, 4 runs (103 atoms): 690 to 1,267 s each on 16 vCPUs (AMD EPYC, Intel Xeon)."]}